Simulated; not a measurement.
{"series": "Exchange of Cl in MO2Cl2 with NH3, in the gas", "what_changes": "the central atom, M", "about": "These values are gathered from the members' own records, and the series may have further members that aren't given here. A pair of members is compared in the methods that have both. The methods disagree on it if two put it in opposite orders, each by more than any stated margin, and it's otherwise too close to tell if one is within that margin. Signs are counted likewise. A percentage is null where the mean size is within the margin. Agreement between methods doesn't show that they're right.", "quantities": [{"quantity": "the reaction's enthalpy at 298 K, in kJ/mol", "methods_and_checks": ["Single points, in Gaussian bases, on PBE0-D3(BJ) structures, with shared vibrational and spin–orbit terms. CCSD(T) is in a triple-zeta basis, with MP2's correction to quadruple zeta. A member may never have been made. The check that follows covers only the members that are marked as within it. On 30 measured exchange enthalpies (nearly all the mean, per ligand, of replacing all of a centre's halides, methyls or hydrides with HF or water), ωB97M-V is off by a mean of 5 kJ/mol (11%), and passes the marks that were set beforehand."], "members": [{"member": "CrO2Cl2", "note": "The DFT code warned of CrO2Cl2 in CCSD(T) (failed full ci check), so that method's value is less sure.", "ωB97M-V": 17.1, "PBE0-D3(BJ)": 20.9, "r²SCAN-D4": 24.7, "ωB97M(2)": 33.8, "CCSD(T)": 14.1}, {"member": "MoO2Cl2", "ωB97M-V": 38.9, "PBE0-D3(BJ)": 42.0, "r²SCAN-D4": 45.6, "ωB97M(2)": 46.7, "CCSD(T)": 40.1}, {"member": "WO2Cl2", "ωB97M-V": 27.2, "PBE0-D3(BJ)": 30.6, "r²SCAN-D4": 33.7, "ωB97M(2)": 33.6, "CCSD(T)": 31.5}], "agreement": {"margin": 4.0, "all methods": {"on_each_member's_sign": {"agree": 3, "disagree": 0}, "on_each_pair's_order": {"agree": 2, "disagree": 0, "too_close_to_tell": 1}}, "PBE0-D3(BJ) against ωB97M-V": {"on_each_member's_sign": {"agree": 3, "disagree": 0}, "on_each_pair's_order": {"agree": 3, "disagree": 0}, "mean_difference": 3.43, "mean_absolute_difference_as_percent_of_the_mean_size": 12.4, "mean_absolute_difference_in_changes_between_members_as_percent_of_their_mean_size": 3.2}, "r²SCAN-D4 against ωB97M-V": {"on_each_member's_sign": {"agree": 3, "disagree": 0}, "on_each_pair's_order": {"agree": 3, "disagree": 0}, "mean_difference": 6.93, "mean_absolute_difference_as_percent_of_the_mean_size": 25.0, "mean_absolute_difference_in_changes_between_members_as_percent_of_their_mean_size": 5.0}, "ωB97M(2) against ωB97M-V": {"on_each_member's_sign": {"agree": 3, "disagree": 0}, "on_each_pair's_order": {"agree": 2, "disagree": 0, "too_close_to_tell": 1}, "mean_difference": 10.3, "mean_absolute_difference_as_percent_of_the_mean_size": 37.1, "mean_absolute_difference_in_changes_between_members_as_percent_of_their_mean_size": 47.2}, "CCSD(T) against ωB97M-V": {"on_each_member's_sign": {"agree": 3, "disagree": 0}, "on_each_pair's_order": {"agree": 3, "disagree": 0}, "mean_difference": 0.833, "mean_absolute_difference_as_percent_of_the_mean_size": 10.2, "mean_absolute_difference_in_changes_between_members_as_percent_of_their_mean_size": 33.5}}}, {"quantity": "the saddle point's enthalpy over the separate reactants at 298 K, in kJ/mol", "methods_and_checks": ["Single points, in Gaussian bases, on PBE0-D3(BJ) structures, with shared vibrational and spin–orbit terms. CCSD(T) is in a triple-zeta basis, with MP2's correction to quadruple zeta. A member may never have been made. The check that follows covers only the members that are marked as within it. A check on 9 measured activation energies (of β-hydride elimination from alkyls of B, Al and Ga, and of the decay of SiH4, Si2H6 and GeH4) missed its marks, as only 5 gave a saddle in PBE0. With ωB97M-V added for such saddles, 9 of the same cases give one, and ωB97M-V is off by a mean of 10 kJ/mol (6.3%), and most on Si2H6, whose saddle lies under its products. Its changes between like molecules are 83% off, and too few are clear for a verdict. Any complex of the two reactants isn't calculated here. Where a Lewis acid meets a base such as NH3 or H2O, the barrier from their complex can be higher by 100 kJ/mol or more."], "members": [{"member": "CrO2Cl2", "note": "The DFT code warned of CrO2Cl2 in CCSD(T) (failed full ci check), so that method's value is less sure.", "ωB97M-V": 76.3, "PBE0-D3(BJ)": 65.6, "r²SCAN-D4": 62.2, "ωB97M(2)": 78.1, "CCSD(T)": 72.9}, {"member": "MoO2Cl2", "ωB97M-V": 70.0, "PBE0-D3(BJ)": 60.3, "r²SCAN-D4": 59.6, "ωB97M(2)": 72.7, "CCSD(T)": 69.6}, {"member": "WO2Cl2", "ωB97M-V": 61.3, "PBE0-D3(BJ)": 52.0, "r²SCAN-D4": 51.2, "ωB97M(2)": 62.7, "CCSD(T)": 63.5}], "agreement": {"margin": 4.0, "all methods": {"on_each_member's_sign": {"agree": 3, "disagree": 0}, "on_each_pair's_order": {"agree": 2, "disagree": 0, "too_close_to_tell": 1}}, "PBE0-D3(BJ) against ωB97M-V": {"on_each_member's_sign": {"agree": 3, "disagree": 0}, "on_each_pair's_order": {"agree": 3, "disagree": 0}, "mean_difference": -9.9, "mean_absolute_difference_as_percent_of_the_mean_size": 14.3, "mean_absolute_difference_in_changes_between_members_as_percent_of_their_mean_size": 9.3}, "r²SCAN-D4 against ωB97M-V": {"on_each_member's_sign": {"agree": 3, "disagree": 0}, "on_each_pair's_order": {"agree": 2, "disagree": 0, "too_close_to_tell": 1}, "mean_difference": -11.5, "mean_absolute_difference_as_percent_of_the_mean_size": 16.7, "mean_absolute_difference_in_changes_between_members_as_percent_of_their_mean_size": 26.7}, "ωB97M(2) against ωB97M-V": {"on_each_member's_sign": {"agree": 3, "disagree": 0}, "on_each_pair's_order": {"agree": 3, "disagree": 0}, "mean_difference": 1.97, "mean_absolute_difference_as_percent_of_the_mean_size": 2.8, "mean_absolute_difference_in_changes_between_members_as_percent_of_their_mean_size": 8.7}, "CCSD(T) against ωB97M-V": {"on_each_member's_sign": {"agree": 3, "disagree": 0}, "on_each_pair's_order": {"agree": 2, "disagree": 0, "too_close_to_tell": 1}, "mean_difference": -0.533, "mean_absolute_difference_as_percent_of_the_mean_size": 2.9, "mean_absolute_difference_in_changes_between_members_as_percent_of_their_mean_size": 37.3}}}]}